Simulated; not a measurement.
{"material": "amorphous SiO₂/largely crystalline HfO₂ with an oxide layer of 75% Ce and 25% Al", "family": "dipole layers between amorphous silica and largely crystalline hafnia", "design": {"dopant": "Al", "codopant": "Ce", "share": 75}, "added_cations_1e14_per_cm2": {"Al": 1.81, "Ce": 5.44}, "method": "Learned potentials made this structure. NEP89 quenched the two films, and PET-MAD relaxed them, and then, with every mass set to 25 u, melted the middle of the stack at 5000 K, held it at 3200 K for 4.5 ps, cooled it to 1400 K in 9 ps and then to 100 K, and relaxed it. r²SCAN at 500 eV (PAW, Γ point, dipole correction) then relaxed it for up to 12 steps, towards 0.12 eV/Å. Atoms tagged 0 stayed where the potentials put them, and those tagged 2 moved as one body. The undoped stacks' and crystalline oxides' values were calculated beforehand in the DFT code, with the same PAW files. A threshold shift is the vacuum step of a blank, which is the same stack with a layer of HfO₂, less this stack's.", "check_against_measurements": "This method missed its check: for six elements, differences between mean shifts were 0.32 V off, where 0.25 was allowed and predicting no change gives 0.44. That supports a large change's direction, and not its size. The other quantities are unchecked. Measured with Al alone, in other stacks: +40 mV for each 10¹⁴/cm² (Suarez-Segovia et al., IEEE Electron Device Letters), and +0.12 V for 0.56 nm of its oxide (Zheng et al., IEEE Transactions on Electron Devices, 2022). No measured shift was compared for Ce.", "limits": "There is no silicon channel, gate metal or fixed charge, and the layer was put at the interface by hand. The potentials have no explicit long-range electrostatics. PET-MAD's energies favour large dipoles more than r²SCAN's do, so it probably exaggerates differences between layers. The slab's free faces can set its gap. The melt's height is fixed by an assumed volume for each oxide, which the added thickness mostly repeats.", "note": "This is one small glass. Its step scatters from glass to glass by 0.6 to 1.2 V, depending on the layer, so only the mean of many is a prediction. A state's shares are as the DFT code divides it among the atoms, and another division would give other shares.", "zero_of_the_shifts": "The blank only adds HfO₂ to HfO₂, which should shift nothing, yet its vacuum step lies 0.26 ± 0.05 V from that of the stack with no layer, for an unknown cause. So the zero of these shifts is unsure by about that much, and those from the blank were mostly more negative than the measured ones.", "threshold_shift_of_all_cells_V": {"mean": -0.369, "standard_error": 0.062, "cells": 121, "mean_from_the_stack_with_no_layer": -0.102}, "r2SCAN": {"vacuum_step_hafnia_less_silica_eV": -1.033, "slab_gap_eV": 1.423, "highest_filled_state_shares": {"O": 0.95, "Si": 0.0, "Hf": 0.05, "Ce": 0.0, "Al": 0.0}, "lowest_empty_state_shares": {"O": 0.04, "Si": 0.0, "Hf": 0.0, "Ce": 0.96, "Al": 0.0}, "threshold_shift_V": 0.035, "largest_force_left_eV_per_angstrom": 0.055, "dopants": {"Al": {"effective_coordination_number": 3.92, "oxygen_bond_angstrom": 1.771, "share_of_its_oxygens_on_Si": 0.88, "share_of_its_oxygens_on_Hf": 0.38}, "Ce": {"effective_coordination_number": 4.41, "oxygen_bond_angstrom": 2.191, "share_of_its_oxygens_on_Si": 0.24, "share_of_its_oxygens_on_Hf": 0.62}}, "Si_O_Si_bridges": 42, "oxygens_on_one_Si": 12, "O_O_bonds": 0}, "structure_from_the_learned_potentials": {"cell_angstrom": [10.5, 10.5, 29.0], "elements": "O O Si Si Si Si O Si O O O Si O O O O O O O O Si Si Si Si O O O O O O O Si O O O O O O Si O Si O O O Si Si Si Si O O Si Si Si O O O Si O O O O O O Si Si Si O O O O O O Hf O O O Hf O Hf O O Hf Hf O Hf O O O O Hf O Hf Hf O O O O O O O O O O O O O O O O Hf O O Hf Hf O Hf O O O O Hf Hf Hf O Hf Hf Hf Hf O O O O O O Hf O O O O Hf Hf O O Hf O Ce O O O Ce Al Ce O O O O O Ce Al O O Ce O O O Ce O", "tags": "01000011111001110101001001000010001001101101101111101111101100010011000011211122222122212221112211222121211111121222211212121221121122211211212111111111111111111111111", "positions_angstrom": [[1.488, 1.186, 6.8], [3.646, 1.461, 9.8], [5.208, 3.607, 6.144], [2.001, 6.512, 8.365], [0.108, 1.765, 7.494], [2.524, 10.424, 6.574], [10.079, 1.051, 11.752], [9.266, 2.308, 12.357], [1.785, 2.723, 11.17], [3.216, 0.935, 12.546], [5.897, 0.581, 12.581], [10.142, 4.735, 7.794], [2.964, 9.984, 8.093], [8.337, 7.784, 10.324], [4.798, 9.783, 10.222], [7.288, 9.481, 14.315], [0.076, 7.246, 5.0], [8.539, 5.434, 11.336], [6.92, 10.474, 6.012], [6.038, 8.578, 12.074], [5.449, 0.636, 6.346], [6.545, 5.991, 6.286], [5.664, 5.678, 13.748], [3.738, 6.014, 6.009], [5.057, 3.62, 7.76], [6.734, 4.075, 9.826], [7.717, 6.801, 5.53], [5.443, 2.107, 5.667], [2.614, 6.814, 5.176], [1.752, 9.341, 5.642], [2.306, 7.279, 9.728], [5.653, 4.68, 8.824], [9.348, 0.839, 6.985], [1.266, 7.563, 7.369], [7.4, 10.266, 10.598], [9.539, 5.99, 6.974], [3.376, 6.123, 7.594], [5.849, 7.238, 14.218], [8.246, 4.241, 10.305], [9.103, 8.836, 6.115], [5.979, 10.018, 11.35], [0.172, 1.633, 9.109], [10.342, 3.314, 7.014], [8.204, 7.415, 12.981], [3.574, 3.653, 14.061], [9.23, 7.217, 5.93], [2.672, 1.386, 11.115], [6.877, 8.219, 13.408], [4.409, 4.94, 9.895], [9.162, 4.414, 9.011], [0.18, 0.568, 10.339], [4.172, 0.146, 8.972], [4.055, 4.91, 11.478], [8.503, 2.865, 11.067], [10.27, 3.509, 12.923], [0.019, 7.194, 11.852], [8.948, 6.969, 11.61], [7.96, 9.428, 8.21], [1.689, 0.072, 10.708], [9.918, 9.733, 9.882], [6.523, 4.466, 5.718], [3.907, 4.44, 5.581], [3.986, 0.092, 5.827], [8.373, 9.287, 9.747], [1.427, 7.761, 5.752], [8.323, 10.082, 6.783], [4.08, 3.572, 12.459], [3.915, 2.363, 14.897], [5.176, 6.732, 5.819], [1.083, 5.178, 8.405], [6.45, 5.825, 7.936], [5.37, 0.556, 7.966], [6.841, 2.155, 17.077], [2.137, 5.153, 20.164], [7.605, 4.194, 22.177], [3.996, 6.895, 18.565], [10.426, 3.546, 15.16], [0.277, 2.91, 18.997], [7.605, 7.975, 23.556], [0.61, 6.728, 21.975], [4.105, 4.2, 22.187], [5.856, 5.31, 22.46], [4.103, 7.978, 23.562], [8.273, 7.544, 16.425], [5.855, 0.066, 22.469], [0.605, 4.199, 22.186], [9.355, 1.429, 23.949], [6.475, 8.204, 19.217], [2.354, 1.434, 23.956], [4.105, 2.73, 23.58], [5.855, 1.431, 23.947], [0.704, 6.626, 19.808], [7.802, 6.902, 19.899], [2.715, 2.066, 18.358], [2.355, 9.126, 23.993], [2.355, 3.878, 24.0], [2.366, 0.082, 15.759], [2.118, 8.106, 20.308], [9.351, 3.874, 23.998], [0.608, 9.453, 22.177], [4.097, 1.481, 21.993], [0.864, 8.016, 18.213], [2.354, 6.684, 23.94], [7.469, 0.298, 17.921], [7.604, 1.476, 21.991], [9.376, 0.104, 20.355], [0.357, 0.084, 17.99], [6.977, 4.943, 14.257], [1.296, 3.452, 16.55], [1.914, 3.966, 18.458], [8.727, 3.513, 16.656], [4.093, 6.729, 21.976], [7.66, 5.449, 16.12], [0.607, 7.976, 23.561], [5.857, 9.122, 23.988], [2.355, 0.072, 22.474], [7.605, 9.449, 22.17], [0.355, 5.462, 18.095], [9.553, 7.965, 19.946], [4.103, 9.453, 22.177], [4.079, 8.142, 19.976], [0.605, 2.729, 23.581], [3.998, 1.004, 19.568], [9.356, 6.679, 23.928], [0.599, 9.646, 19.658], [9.355, 5.31, 22.46], [2.355, 5.316, 22.465], [9.267, 4.056, 18.695], [5.838, 0.292, 20.423], [5.858, 3.876, 23.999], [6.242, 4.019, 16.715], [2.242, 0.212, 20.369], [5.853, 6.682, 23.927], [0.607, 1.481, 21.994], [7.605, 2.727, 23.577], [1.824, 6.986, 15.525], [2.996, 8.665, 13.242], [9.354, 9.119, 23.986], [9.649, 5.502, 15.408], [1.304, 1.321, 16.848], [9.356, 0.066, 22.47], [4.725, 8.964, 16.038], [7.603, 6.723, 21.973], [7.644, 0.908, 19.839], [10.434, 1.627, 15.43], [5.322, 4.831, 18.499], [3.505, 4.774, 17.399], [8.318, 1.854, 13.552], [2.492, 5.402, 11.745], [10.49, 7.29, 16.423], [7.074, 0.719, 13.94], [3.874, 0.179, 14.418], [5.852, 6.521, 16.755], [7.824, 5.612, 18.28], [4.314, 5.088, 14.534], [4.126, 9.725, 18.78], [9.411, 5.367, 20.334], [6.552, 8.876, 17.029], [1.442, 3.986, 12.294], [1.952, 3.917, 13.992], [5.243, 5.792, 12.181], [3.767, 6.896, 16.28], [6.307, 1.124, 15.469], [7.822, 2.735, 19.114], [6.042, 5.612, 20.344], [2.042, 7.97, 11.701], [5.375, 2.184, 18.473]]}, "structure_after_r2SCAN": {"cell_angstrom": [10.5, 10.5, 29.0], "elements": "O O Si Si Si Si O Si O O O Si O O O O O O O O Si Si Si Si O O O O O O O Si O O O O O O Si O Si O O O Si Si Si Si O O Si Si Si O O O Si O O O O O O Si Si Si O O O O O O Hf O O O Hf O Hf O O Hf Hf O Hf O O O O Hf O Hf Hf O O O O O O O O O O O O O O O O Hf O O Hf Hf O Hf O O O O Hf Hf Hf O Hf Hf Hf Hf O O O O O O Hf O O O O Hf Hf O O Hf O Ce O O O Ce Al Ce O O O O O Ce Al O O Ce O O O Ce O", "tags": "01000011111001110101001001000010001001101101101111101111101100010011000011211122222122212221112211222121211111121222211212121221121122211211212111111111111111111111111", "positions_angstrom": [[1.488, 1.186, 6.8], [3.682, 1.462, 9.8], [5.208, 3.607, 6.144], [2.001, 6.512, 8.365], [0.108, 1.765, 7.494], [2.524, 10.424, 6.574], [10.108, 0.99, 11.723], [9.301, 2.26, 12.309], [1.802, 2.695, 11.12], [3.221, 0.882, 12.519], [5.924, 0.535, 12.555], [10.142, 4.735, 7.794], [2.964, 9.984, 8.093], [8.384, 7.729, 10.267], [4.818, 9.763, 10.2], [7.298, 9.422, 14.26], [0.076, 7.246, 5.0], [8.614, 5.39, 11.33], [6.92, 10.474, 6.012], [6.037, 8.525, 12.042], [5.449, 0.636, 6.346], [6.545, 5.991, 6.286], [5.748, 5.599, 13.683], [3.738, 6.014, 6.009], [5.057, 3.62, 7.76], [6.727, 4.09, 9.851], [7.717, 6.801, 5.53], [5.443, 2.107, 5.667], [2.614, 6.814, 5.176], [1.752, 9.341, 5.642], [2.333, 7.267, 9.727], [5.653, 4.68, 8.824], [9.348, 0.839, 6.985], [1.266, 7.563, 7.369], [7.442, 10.205, 10.612], [9.539, 5.99, 6.974], [3.376, 6.123, 7.594], [5.925, 7.149, 14.175], [8.254, 4.218, 10.296], [9.103, 8.836, 6.115], [6.0, 9.97, 11.324], [0.172, 1.628, 9.106], [10.342, 3.314, 7.014], [8.252, 7.399, 12.918], [3.67, 3.57, 13.968], [9.23, 7.217, 5.93], [2.694, 1.364, 11.097], [6.908, 8.158, 13.353], [4.398, 4.957, 9.855], [9.145, 4.4, 8.99], [0.208, 0.532, 10.3], [4.172, 0.146, 8.972], [4.09, 4.888, 11.438], [8.528, 2.828, 11.031], [10.331, 3.435, 12.88], [0.07, 7.183, 11.795], [9.004, 6.935, 11.559], [7.96, 9.428, 8.21], [1.721, 0.054, 10.653], [9.952, 9.698, 9.84], [6.523, 4.466, 5.718], [3.907, 4.44, 5.581], [3.986, 0.092, 5.827], [8.406, 9.248, 9.728], [1.427, 7.761, 5.752], [8.323, 10.082, 6.783], [4.147, 3.517, 12.362], [4.055, 2.289, 14.791], [5.176, 6.732, 5.819], [1.083, 5.178, 8.405], [6.45, 5.825, 7.936], [5.37, 0.556, 7.966], [7.051, 2.0, 17.008], [2.465, 4.822, 20.007], [7.948, 3.906, 22.05], [4.317, 6.718, 18.514], [10.592, 3.382, 15.083], [0.461, 2.529, 18.558], [7.948, 7.687, 23.429], [0.953, 6.441, 21.848], [4.448, 3.912, 22.06], [6.199, 5.023, 22.333], [4.446, 7.69, 23.435], [8.425, 7.425, 16.343], [6.198, -0.221, 22.342], [0.948, 3.911, 22.059], [9.698, 1.141, 23.822], [6.761, 7.941, 19.194], [2.697, 1.146, 23.829], [4.448, 2.442, 23.453], [6.198, 1.143, 23.819], [1.071, 6.322, 19.705], [8.126, 6.641, 19.788], [2.957, 1.838, 18.28], [2.698, 8.838, 23.866], [2.698, 3.591, 23.872], [2.529, 0.035, 15.75], [2.446, 7.823, 20.256], [9.694, 3.587, 23.871], [0.951, 9.165, 22.049], [4.44, 1.193, 21.866], [1.386, 7.677, 18.097], [2.697, 6.396, 23.813], [7.642, 0.094, 17.797], [7.947, 1.189, 21.864], [9.704, -0.201, 20.228], [0.54, -0.348, 17.846], [7.08, 4.868, 14.15], [1.554, 3.258, 16.362], [2.178, 3.708, 18.259], [8.888, 3.351, 16.536], [4.436, 6.441, 21.849], [7.821, 5.316, 16.003], [0.95, 7.688, 23.434], [6.2, 8.834, 23.861], [2.698, -0.216, 22.347], [7.948, 9.161, 22.043], [0.605, 5.2, 18.0], [9.914, 7.663, 19.712], [4.446, 9.166, 22.05], [4.395, 7.976, 19.926], [0.948, 2.442, 23.454], [4.309, 0.799, 19.459], [9.699, 6.391, 23.801], [0.929, 9.335, 19.546], [9.698, 5.022, 22.333], [2.698, 5.028, 22.338], [9.502, 3.824, 18.546], [6.165, 0.064, 20.294], [6.201, 3.588, 23.872], [6.451, 3.874, 16.648], [2.588, -0.089, 20.227], [6.196, 6.394, 23.8], [0.95, 1.193, 21.867], [7.948, 2.44, 23.45], [1.92, 6.864, 15.41], [3.108, 8.626, 13.222], [9.697, 8.832, 23.859], [9.834, 5.355, 15.374], [1.326, 1.146, 16.866], [9.7, -0.222, 22.342], [4.818, 8.772, 15.997], [7.946, 6.435, 21.846], [7.982, 0.643, 19.724], [10.507, 1.464, 15.418], [5.518, 4.7, 18.399], [3.664, 4.665, 17.265], [8.37, 1.79, 13.51], [2.535, 5.377, 11.733], [10.645, 7.12, 16.45], [7.126, 0.66, 13.889], [3.994, 0.117, 14.379], [6.038, 6.374, 16.677], [8.132, 5.427, 18.14], [4.407, 5.0, 14.466], [4.501, 9.515, 18.653], [9.723, 5.076, 20.215], [6.666, 8.671, 16.996], [1.487, 3.957, 12.236], [2.045, 3.821, 13.904], [5.3, 5.746, 12.127], [3.836, 6.79, 16.24], [6.383, 1.041, 15.424], [8.102, 2.48, 19.022], [6.403, 5.311, 20.223], [2.095, 7.976, 11.7], [5.588, 2.08, 18.402]]}, "run_times": ["melt and quench of 2 cells with the learned potential PET-MAD, 64 runs (167 atoms): 2,063 to 5,557 s each on 4 vCPUs (AMD EPYC, Intel Xeon).", "r²SCAN relaxation, 128 runs (167 atoms): 404 to 10,695 s each on 16 vCPUs (AMD EPYC, Intel Xeon).", "HSE06 single point, 3 runs (167 atoms): 471 to 1,102 s each on 16 vCPUs (AMD EPYC, Intel Xeon)."]}